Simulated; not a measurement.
{"formula": "HgCd7Te8", "space_group": "F-43m", "property": "point defect", "of": {"defect": "Li on Cd's site", "site": ["Cd", "24g", 0.0003, 0.25, 0.25]}, "method": {"name": "r²SCAN+rVV10 supercell at one k-point, searched from several starting structures in PBEsol, corrected for its size, and set against HSE06's band edges, with the energies of the states that are stable or nearly so from a larger supercell of 128 atoms", "program": "VASP 6.6.1, with our DFT code for the band edges and the permittivity, and pydefect 0.10.1 for the correction", "known_error": "Twenty-four acceptors' levels were 0.26 eV from measured ones on average, and mostly too deep; formation energies were 0.5 eV off for Schottky and Frenkel pairs, nearly all in halides, and a like calculation of neutral oxygen vacancies was 0.8 eV off; those tests had no larger supercell, with which 21 acceptors' error fell from 0.22 to 0.16 eV."}, "notes": ["Only the nearest neighbours are listed, so longer bonds may be left out. An element's sites are numbered in the order in which the structure lists them.", "The remaining notes are on the crystal's structure and ground state.", "Without spin–orbit coupling, a narrow gap in r²SCAN+rVV10 of a compound of Sb, Te, Hg or Tl can be too wide as well as too narrow.", "With spin–orbit coupling a gap in r²SCAN+rVV10 is usually too narrow, so it needn't be nearer the real one than the gap without."], "caution": "The crystal's structure or ground state is in some doubt; see the notes after the results.", "structure": {"cell": {"a": 13.037}, "sites": [["Hg", "4a", 0, 0, 0], ["Cd", "4b", 0.5, 0.5, 0.5], ["Cd", "24g", 0.0003, 0.25, 0.25], ["Te", "16e", 0.375, 0.375, 0.375], ["Te", "16e", 0.8747, 0.8747, 0.8747]], "relaxed_in": "r²SCAN+rVV10", "starting_structure": "an ordered model of a disordered alloy, made by putting other elements into a structure from the Materials Project or the Crystallography Open Database and relaxing it with the learned potential PET-OMat"}, "values": {"host_band_gap_eV": 1.28, "stable_charges": [0, -1], "transition_levels": [{"charges": "0/-1", "above_valence_band_eV": 0.06, "below_conduction_band_eV": 1.22, "kind": "shallow acceptor"}], "formation_energy_with_fermi_level_at_valence_band_top_eV": {"+1": 0.89, "0": 0.83, "-1": 0.89}, "formation_energy_with_fermi_level_in_mid_gap_eV": 0.25, "growth_for_these_energies": {"favours_the_defect": "most", "chemical_potentials_from_elements_at_0_K_eV": {"Li": -1.77, "Cd": -1.03}, "in_equilibrium_with": ["elemental Te", "solid CdTe from the Materials Project", "solid Li₂Te from the Materials Project"]}}, "ground_state": {"method": "r²SCAN+rVV10", "program": "our DFT code", "energy_above_hull_meV_per_atom": 2, "magnetic_order": "none"}, "notes_on_the_results": {"notes": ["Charges from +1 to −1 were calculated, in a supercell of 64 atoms whose images lie 13.0 Å apart. There, at one mean-value k-point, away from Γ, VASP relaxed 24 defect structures with PBEsol, and then, with r²SCAN+rVV10, the best at each charge that the defect held. A relaxation stops, often at its first step in the second functional, once it is predicted to gain under 4 meV more in the first or 8 meV in the second, and that gain is counted. One that runs out of steps may have up to 50 meV left. The size correction (after Kumagai and Oba) uses a static permittivity of 11.7. Each of two sites of Cd had its own search through the charges. The numbers here are for the site Cd2, on which the defect costs least in r²SCAN+rVV10, to within 0.05 eV, at a charge of −1.", "Aligned by the mean electrostatic potential, HSE06's valence-band top lies 0.22 eV below r²SCAN+rVV10's, and its conduction-band bottom 0.21 eV above r²SCAN+rVV10's, whose gap is 0.85 eV with the supercell's settings. These values leave out spin–orbit coupling, which narrows the ground state's gap by 0.25 eV. Unless it is said below, a deep level stays put while those edges move, so its depth changes by that edge's shift.", "With r²SCAN+rVV10, VASP also relaxed the states that are stable or nearly so in a larger supercell, of 128 atoms whose images lie 18.4 Å apart, and corrected them likewise. That changed their energies by +0.06 eV at +1 and 0.00 eV at −1. The results include those changes, while the structures and any other state's energy are the first cell's. Counting from the valence-band top, the first cell alone gave (+1/0) at 0.00 eV; (0/−1) shallow, about 0.055 eV from the valence-band top by a hydrogen-like model.", "The level (0/−1) is shallow: no deeper state of its hole was found by a search that began in PBEsol, and a hydrogen-like model with a calculated band mass of 0.56 free-electron masses binds it by roughly 0.055 eV. No positive state was found to be stable in the gap (though +1 misses by only 0.05 eV).", "At a charge of −1, it has 4 Te at 2.73 Å, where Cd had 4 Te at 2.82 Å.", "At a charge of +1 it or the atoms near it can rearrange, but the best such structure that was found misses being stable by 0.05 eV where it comes nearest: it has 4 Te at 2.62 to 2.76 Å, where Cd had 4 Te at 2.82 Å, and lies 0.6 Å off the site, and 2 Te atoms have moved 0.9 Å off their sites, and two Te have formed a bond of 2.84 Å.", "These energies put the crystal 2 meV per atom above its competing phases of other formulas, which is within the functional's error, so it is taken as level with them, which narrows the chemical potentials' range or fixes them.", "The levels on the other site are only for information, and are from r²SCAN+rVV10's energies in the first supercell, counted from HSE06's valence-band top. On Cd1 it costs as much in mid-gap, and has (0/−1) shallow, about 0.055 eV from the valence-band top by a hydrogen-like model.", "With the Fermi level less than 0.39 eV below the conduction-band bottom its energy is below zero, so it would form until it had pushed the Fermi level back.", "The remaining notes are on the crystal's structure and ground state.", "The ground state's band edges weren't searched for again with spin–orbit coupling, so its gap with that may be too wide."]}, "run_times": {"this_property": ["Our DFT code, r²SCAN single point, 2 runs (16 atoms): 5 s (16 k-points) and 16 s (4×4×4 k-mesh) on 4 vCPUs (AMD EPYC).", "Our DFT code, r²SCAN single point with band energies (16 atoms, 4×4×4 k-mesh, bands at 20 k-points): 15 s on 16 vCPUs (AMD EPYC).", "Our DFT code, r²SCAN single point with band energies, 2 runs (16 atoms, 4×4×4 k-mesh): 23 s (bands at 2 k-points) and 26 s (bands at 4 k-points) on 4 vCPUs (AMD EPYC).", "Our DFT code, HSE06 single point with band energies (16 atoms, 3×3×3 k-mesh, bands at 1 k-point): 93 s on 16 vCPUs (AMD EPYC).", "Our DFT code, r²SCAN DFPT Γ-point phonons, permittivity and Born charges with their ground state (16 atoms, 4×4×4 k-mesh, further k-points of its own for the field's response): 3.0 min on 16 vCPUs (AMD EPYC).", "pydefect, finite-size charge corrections, 23 runs: 2 to 3 s each on 4 vCPUs, summing to 56 s.", "Its runs, timed or not, include those on the perfect crystal, and any on an element, but not those behind its hull of competing phases."]}}